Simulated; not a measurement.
{"formula": "Ti4V4Mo3", "space_group": "C2/m", "property": "magnetic ground state among collinear orders", "method": {"name": "r²SCAN", "program": "dft", "known_error": "On metals of V to Ni other than oxides and halides in our tests, it told rightly whether a magnet has a net moment or is an antiferromagnet in 82 of 96, made strong magnets' net moments 14% too large on average, and gave moments to 13 of 22 that have no magnetic order. Its competing phases and elements may have used any of our builds. Put on one zero, their energies agreed within 0.13 meV per atom in nine of ten, but about one magnetic run in fifty ended in another state."}, "notes": ["The moments are spins alone, and a site's is that within a sphere whose radius is about 0.4 of its atom's shortest bond.", "A label such as Ti1 counts that element's sites, in the structure's order.", "Plain r²SCAN's moments in the antiferromagnetic metals that we tested were about right where the measured ones are large, but 1 to 2 μB too high where those are about 2 μB or less. Plain r²SCAN also gives moments, small or large, to many metals that have no magnetic order."], "caution": "Some of these results are doubtful; see the notes after them.", "structure": {"cell": {"a": 27.621, "b": 4.377, "c": 2.786, "beta": 92.19}, "sites": [["Ti", "4i", 0.0894, 0, 0.7323], ["Ti", "4i", 0.2746, 0, 0.2153], ["V", "4i", 0.1789, 0, 0.3874], ["V", "4i", 0.4559, 0, 0.685], ["Mo", "2a", 0, 0, 0], ["Mo", "4i", 0.3657, 0, 0.9132]], "relaxed_in": "r²SCAN", "starting_structure": "a calculated one from the Alexandria database"}, "values": {"magnetic_order": "antiferromagnetic", "kind_of_order_is_decided_in_this_method": true, "net_moment_μB_per_formula_unit": 0.0, "site_moments_μB": {"Ti1": [0.24, -0.24], "Ti2": [0.21, -0.21], "V1": [1.2, -1.2], "V2": [0.71, -0.71], "Mo1": [0.14, -0.14], "Mo2": [0.21, -0.21]}, "list_of_orders": [{"order": "the ground state's order (spins opposed in all of the V2–V2 pairs at 2.67 Å, all of the V1–V1 pairs at 2.79 Å, none of the V1–V2 pairs at 4.32 Å and none of the V1–V1 pairs at 4.56 Å)", "energy_meV_per_magnetic_atom": -9.2}, {"order": "spins opposed in all of the V2–V2 pairs at 2.67 Å, all of the V1–V1 pairs at 2.79 Å, none of the V1–V2 pairs at 4.32 Å and all of the V1–V1 pairs at 4.56 Å", "energy_meV_per_magnetic_atom": -7.3}, {"order": "spins opposed in none of the V2–V2 pairs at 2.67 Å, all of the V1–V1 pairs at 2.79 Å, half of the V1–V2 pairs at 4.32 Å and none of the V1–V1 pairs at 4.56 Å (0.3 to 1.1 μB on V)", "energy_meV_per_magnetic_atom": -6.9}, {"order": "parallel spins (0.6 to 0.9 μB on V)", "energy_meV_per_magnetic_atom": 0}]}, "ground_state": {"method": "r²SCAN", "program": "dft", "energy_above_hull_meV_per_atom": 44}, "notes_on_the_results": {"notes": ["By their coarse meshes of k-points, the list's energies can be several meV off.", "Spins are opposed in all of the V2–V2 pairs at 2.68 Å and in all of the V1–V1 pairs at 2.79 Å.", "This is the lowest state found from 23 collinear starts. The list's distances and energies, per V, are from rougher runs with fewer k-points, on the structure relaxed from parallel spins. With the two compared states relaxed and with the full k-points, this state lies 14.3 meV per V below parallel spins. The list leaves out further states, from −4.9 up."]}}